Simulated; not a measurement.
{"formula": "La2Au6Ga3", "space_group": "R-3c", "property": "electric field gradients and quadrupole couplings", "method": {"name": "r²SCAN", "program": "dft", "known_error": "These runs use's own PAW data, which differ from the ground state's."}, "notes": ["The gradients are for atoms at rest. Vzz is the tensor's principal value of largest size. A coupling is the size of eQVzz/h, for the isotope's tabulated quadrupole moment Q (Stone, IAEA, INDC(NDS)-0833, 2021).", "Spin–orbit coupling is left out, which can move the gradients at and beside Au. In our tests it moved some heavy elements' by next to nothing, and Bi's in Bi₂Se₃ by over half."], "caution": "Some of these results are doubtful; see the notes after them.", "values": {"sites": {"La": {"Vzz_1e21_V_per_m2": 7.34, "asymmetry": 0.0, "isotope": "139La", "quadrupole_coupling_size_MHz": 36.6, "highest_NQR_line_MHz": 7.83}, "Au": {"Vzz_1e21_V_per_m2": 12.2, "asymmetry": 0.88, "Vzz_axis": "at 67° to its shortest bond (to Ga)", "isotope": "197Au", "quadrupole_coupling_size_MHz": 161, "highest_NQR_line_MHz": 90.2}, "Ga": {"Vzz_1e21_V_per_m2": -3.41, "asymmetry": 0.35, "isotope": "69Ga", "quadrupole_coupling_size_MHz": 14.1, "highest_NQR_line_MHz": 7.2}}}, "structure": {"cell": {"a": 8.459, "c": 21.689}, "sites": [["La", "12c", 0, 0, 0.0917], ["Au", "36f", 0.0084, 0.3612, 0.3491], ["Ga", "18e", 0.1881, 0, 0.25]], "relaxed_in": "r²SCAN", "starting_structure": "a guess, made by putting other elements into another crystal's structure, and relaxing or resizing it with learned potentials"}, "ground_state": {"method": "r²SCAN", "program": "dft", "energy_above_hull_meV_per_atom": 6, "magnetic_order": "none"}, "notes_on_the_results": {"notes": ["By Löwdin's projections in the DFT code, Au's d orbitals hold 9.61 electrons, and dxy + dx²−y² − (dxz + dyz)/2 − dz² is −0.02, with z along the axis of Vzz. These counts move charge from anions to cations, so they compare only between sites with like neighbours, and to about 0.03 electron. A positive imbalance makes Vzz more positive, but uneven p orbitals, which aren't counted, often outweigh it.", "The gradient at Au is less sure than the known error says. Those of linear gold(I) were 11 to 38% too small, and those of square-planar gold(III) up to 1.9 mm/s off, most of all where the measured one is near zero.", "At La and Ga, a coarser mesh of k-points may change the gradient by up to a quarter, or by 0.04 × 10²¹ V/m² where it is small.", "Where the asymmetry is near 1, Vzz's sign and axis say little."]}, "run_times": {"this_property": ["r²SCAN single point with electric field gradients (22 atoms, 432 k-points): 2.3 min on 4 vCPUs (Intel Xeon).", "r²SCAN single point with electric field gradients on a coarser k-mesh as a check (22 atoms, 6×6×6 k-mesh): 46 s on 4 vCPUs (Intel Xeon).", "r²SCAN single point (22 atoms, 6×6×6 k-mesh): 23 s on 16 vCPUs (Intel Xeon).", "Together these used 18 vCPU-minutes."]}}